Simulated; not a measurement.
{"formula": "C2H6N4NaO4P", "space_group": "C2/c", "property": "band gap under pressure", "method": {"name": "r²SCAN+rVV10, from cells of slightly less and more volume with the shape and atoms relaxed, at 0 K", "program": "dft", "known_error": "In our tests of r²SCAN on nine mostly stiff crystals without moments, the gap's dE/d ln V was on average 1.0 eV from the measured one and its dE/dP 7 meV per GPa, though a soft crystal's error per GPa can be many times that."}, "notes": ["The remaining notes are on the crystal's structure and ground state.", "The gap in r²SCAN+rVV10 is typically 20 to 30% too narrow, by our tests."], "structure": {"cell": {"a": 8.87, "b": 11.625, "c": 6.766, "beta": 103.74}, "sites": [["Na", "4a", 0, 0, 0], ["C", "8f", 0.2068, 0.403, 0.1336], ["P", "4e", 0, 0.2545, 0.25], ["O", "8f", 0.0204, 0.1937, 0.4485], ["O", "8f", 0.1949, 0.0183, 0.816], ["N", "8f", 0.1457, 0.3758, 0.9388], ["N", "8f", 0.1562, 0.3427, 0.2796], ["H", "8f", 0.0852, 0.3012, 0.9098], ["H", "8f", 0.1931, 0.4138, 0.8329], ["H", "8f", 0.2187, 0.3598, 0.4227]], "relaxed_in": "r²SCAN+rVV10", "starting_structure": "a calculated one from the Materials Project"}, "values": {"gap_slope_with_pressure_meV_per_GPa": -84.3, "gap_slope_with_log_volume_eV": 1.96, "least_direct_gap_slope_with_log_volume_eV": 1.8, "hydrostatic_bulk_modulus_GPa": 23.3}, "ground_state": {"method": "r²SCAN+rVV10", "program": "dft", "energy_above_hull_meV_per_atom": 38, "band_gap_eV": 5.39, "magnetic_order": "none"}, "notes_on_the_results": {"notes": ["With 2% less and more volume (steps of 0.02 in ln V), and the shape and atoms relaxed, the pressure changes by +0.47 and −0.46 GPa, which is a bulk modulus of 23.3 GPa. Each 1% of volume changes a by −0.36%, b by 0.61% and c by 0.65%, and the angles too.", "The r²SCAN+rVV10 gap changes by −41 meV when squeezed and by +38 meV when stretched, so dE/d ln V is 1.96 eV and dE/dP is −84.3 meV per GPa.", "The least direct gap changes by −34 meV when squeezed and by +38 meV when stretched, so its dE/d ln V is 1.80 eV and its dE/dP is −77.3 meV per GPa."]}, "run_times": {"this_property": ["r²SCAN+rVV10 relaxation in a fixed cell, 9 runs (36 atoms, 135 k-points): from 17 s (1 step) to 45 s (9 steps) on 16 vCPUs (AMD EPYC), summing to 4.7 min.", "r²SCAN+rVV10 single point with band energies, 3 runs (36 atoms): from 10 s (36 k-points, bands at 50 k-points) to 13 s (30 k-points, bands at 50 k-points) on 16 vCPUs (AMD EPYC), summing to 33 s.", "Together these used 85 vCPU-minutes."]}}